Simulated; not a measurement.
{"formula": "Ti5ZnIn2", "space_group": "I4/mmm", "property": "electric field gradients and quadrupole couplings", "method": {"name": "r²SCAN", "program": "dft", "known_error": "In our tests on 74 crystals, none a known magnet or with a U, 83 quadrupole couplings lay typically 10% from the measured ones, but small ones can be far off, and in four salts with nearly degenerate d orbitals Fe's Mössbauer splittings were mostly 1.6 to 3 times too large."}, "notes": ["The gradients are for atoms at rest. Vzz is the tensor's principal value of largest size. A coupling is the size of eQVzz/h, for the isotope's tabulated quadrupole moment Q (Stone, IAEA, INDC(NDS)-0833, 2021). A site's number counts its element's sites in the structure's order.", "Spin–orbit coupling is left out, which can move the gradients at and beside In. In our tests it moved some heavy elements' by next to nothing, and Bi's in Bi₂Se₃ by over half.", "The gradients are those of the magnetic state, whose order, uneven filling of the orbitals or slight distortion can give a site a gradient or an asymmetry that the structure's symmetry forbids. Where it makes a site's atoms differ, the largest is given. An NQR line leaves out the hyperfine field of that order, which would split it.", "The remaining notes are on the crystal's structure and ground state.", "r²SCAN can give a metal moments that are too large, or that the real one lacks, and can choose the wrong order."], "caution": "Some of these results are doubtful; see the notes after them.", "structure": {"cell": {"a": 4.082, "c": 17.103}, "sites": [["Ti", "2a", 0, 0, 0], ["Ti", "8g", 0, 0.5, 0.1173], ["Zn", "2b", 0, 0, 0.5], ["In", "4e", 0, 0, 0.2499]], "relaxed_in": "r²SCAN", "starting_structure": "a calculated one from the Alexandria database"}, "values": {"sites": {"Ti1": {"Vzz_1e21_V_per_m2": -4.92, "asymmetry": 0.0, "isotope": "49Ti", "quadrupole_coupling_size_MHz": 29.4, "highest_NQR_line_MHz": 6.3}, "Ti2": {"Vzz_1e21_V_per_m2": -1.83, "asymmetry": 0.52, "isotope": "49Ti", "quadrupole_coupling_size_MHz": 10.9, "highest_NQR_line_MHz": 2.27}, "Zn": {"Vzz_1e21_V_per_m2": -0.27, "asymmetry": 0.0, "isotope": "67Zn", "quadrupole_coupling_size_MHz": 0.809, "highest_NQR_line_MHz": 0.243}, "In": {"Vzz_1e21_V_per_m2": -12.4, "asymmetry": 0.0, "Vzz_axis": "along c", "isotope": "115In", "quadrupole_coupling_size_MHz": 232, "highest_NQR_line_MHz": 38.6}}}, "ground_state": {"method": "r²SCAN", "program": "dft", "energy_above_hull_meV_per_atom": 68, "magnetic_order": "antiferromagnetic", "kind_of_order_is_decided_in_this_method": false}, "notes_on_the_results": {"notes": ["By Löwdin's projections, In's p orbital along the axis of Vzz holds 1.07 electrons, and the two across it 0.76 each on average. These counts move charge from anions to cations, so they compare only between sites with like neighbours, and to about 0.03 electron. In our tests such counts followed large changes of a gradient, but not always those of about 10%.", "At Ti1, Ti2 and Zn, a coarser mesh of k-points may change the gradient by up to a quarter, or by 0.04 × 10²¹ V/m² where it is small.", "The remaining notes are on the crystal's structure and ground state.", "The magnetic order is undecided, since the lowest states are too close to rank with confidence."]}, "run_times": {"this_property": ["r²SCAN single point with electric field gradients, 2 runs (16 atoms, spin-polarised): 49 s (288 k-points) and 87 s (676 k-points) on 16 vCPUs (AMD EPYC).", "r²SCAN single point (16 atoms, 288 k-points, spin-polarised): 62 s on 16 vCPUs (AMD EPYC).", "Together these used 53 vCPU-minutes."]}}